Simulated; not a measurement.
{"formula": "Mn6NiRh", "space_group": "P4/mmm", "property": "electric field gradients and quadrupole couplings", "method": {"name": "r²SCAN", "program": "our DFT code", "known_error": "In our tests on 74 crystals, none a known magnet or with a U, 83 quadrupole couplings lay typically 10% from the measured ones, but small ones can be far off, and in four salts with nearly degenerate d orbitals Fe's Mössbauer splittings were mostly 1.6 to 3 times too large."}, "notes": ["The gradients are for atoms at rest. Vzz is the tensor's principal value of largest size. A coupling is the size of eQVzz/h, for the isotope's tabulated quadrupole moment Q (Stone, IAEA, INDC(NDS)-0833, 2021). A site's number counts its element's sites in the structure's order.", "The gradient at Ni is less sure than the known error says. In our repeats of gradients over 0.3 × 10²¹ V/m² that passed our other checks, our DFT code's and VASP's sizes differed by over a quarter at 17 of 48 sites of Ni and 12 of 44 of Ir, against 4% of all others.", "The gradients are those of the magnetic state, whose order, uneven filling of the orbitals or slight distortion can give a site a gradient or an asymmetry that the structure's symmetry forbids. Where it makes a site's atoms differ, the largest is given. An NQR line leaves out the hyperfine field of that order, which would split it.", "The remaining notes are on the crystal's structure and ground state.", "A non-collinear magnetic order, of which none was calculated, may be lower.", "r²SCAN can give a metal moments that are too large, or that the real one lacks, and can choose the wrong order.", "r²SCAN's large moments on Mn made several metals' volumes over 5% too large in our tests."], "caution": "Some of these results are doubtful; see the notes after them.", "values": {"sites": {"Mn1": {"Vzz_1e21_V_per_m2": -1.58, "asymmetry": 0.0, "Vzz_axis": "along c", "isotope": "55Mn", "quadrupole_coupling_size_MHz": 12.6, "highest_NQR_line_MHz": 3.79}, "Mn2": {"Vzz_1e21_V_per_m2": 0.76, "asymmetry": 0.0, "Vzz_axis": "along c", "isotope": "55Mn", "quadrupole_coupling_size_MHz": 6.04, "highest_NQR_line_MHz": 1.81}, "Mn3": {"Vzz_1e21_V_per_m2": 1.95, "asymmetry": 0.21, "Vzz_axis": "at right angles to c", "isotope": "55Mn", "quadrupole_coupling_size_MHz": 15.6, "highest_NQR_line_MHz": 4.63}, "Ni": {"Vzz_1e21_V_per_m2": -4.3, "asymmetry": 0.0, "isotope": "61Ni", "quadrupole_coupling_size_MHz": 16.8, "highest_NQR_line_MHz": 8.42}, "Rh": {"Vzz_1e21_V_per_m2": -3.2, "asymmetry": 0.0}}}, "structure": {"cell": {"a": 3.813, "c": 7.385}, "sites": [["Mn", "1a", 0, 0, 0], ["Mn", "1b", 0, 0, 0.5], ["Mn", "4i", 0, 0.5, 0.2429], ["Ni", "1c", 0.5, 0.5, 0], ["Rh", "1d", 0.5, 0.5, 0.5]], "relaxed_in": "r²SCAN", "starting_structure": "a guess, made by putting other elements into another crystal's structure, and relaxing or resizing it with learned potentials"}, "ground_state": {"method": "r²SCAN", "program": "our DFT code", "energy_above_hull_meV_per_atom": 18, "magnetic_order": "ferrimagnetic"}, "notes_on_the_results": {"notes": ["By Löwdin's projections, Mn1's d orbitals hold 5.53 electrons, and dxy + dx²−y² − (dxz + dyz)/2 − dz² is −0.02, with z along the axis of Vzz; Mn2's d orbitals hold 5.48 electrons, and dxy + dx²−y² − (dxz + dyz)/2 − dz² is +0.02, with z along the axis of Vzz; Mn3's d orbitals hold 5.67 electrons, and dxy + dx²−y² − (dxz + dyz)/2 − dz² is +0.01, with z along the axis of Vzz. These counts move charge from anions to cations, so they compare only between sites with like neighbours, and to about 0.03 electron. A positive imbalance makes Vzz more positive, but uneven p orbitals, which aren't counted, often outweigh it.", "At Ni and Rh, a coarser mesh of k-points may change the gradient by up to a quarter, or by 0.04 × 10²¹ V/m² where it is small."]}, "run_times": {"this_property": ["Our DFT code, r²SCAN single point with electric field gradients, 2 runs (8 atoms, spin-polarised): 39 s (3,600 k-points) and 63 s (1,728 k-points) on 16 vCPUs.", "Our DFT code, r²SCAN single point (8 atoms, 810 k-points, spin-polarised): 2.8 min on 4 vCPUs (Intel Xeon).", "Together these used 38 vCPU-minutes."]}}